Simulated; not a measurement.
{"formula": "NaN3", "space_group": "R-3m", "property": "phonon spectrum", "method": {"name": "harmonic phonons by finite displacements in r²SCAN", "program": "Our DFT code for the forces and phonopy 4.13 for the interpolation, with our own scripts for the force constants and sums", "known_error": "In our tests of r²SCAN, 11 of 136 crystals with a measured structure had an imaginary mode, and in 7 crystals whose lowest mode was at 20i to 73i cm⁻¹, VASP's lay within 9 cm⁻¹ of it."}, "notes": ["The force constants are from frozen waves at 20 distinct wavevectors, on a superlattice that is at least 19 Å across.", "The LO–TO splitting is from Born charges and ε∞ found by perturbation theory in our DFT code with r²SCAN.", "The optical frequencies at Γ are without the shift of the longitudinal modes.", "The zone's boundary is listed only where a wave doubles the cell.", "The dispersion's lines are in the reciprocal axes of the conventional cell, and run from Γ up to the wave that doubles the primitive cell. A point with * is interpolated, which is least sure for the lowest branches, and can make a real mode imaginary. At ζ = 0 the longitudinal modes have their shift for that direction.", "A negative frequency is an imaginary one.", "Wavevectors q are in the reciprocal axes of the conventional cell.", "The remaining notes are on the crystal's structure and ground state.", "r²SCAN makes azides too stable beside N₂. So an azide can seem stable though the real one would release energy by giving off N₂.", "The gap in r²SCAN is typically 20 to 30% too narrow, by our tests."], "caution": "Some of these results are doubtful; see the notes after them.", "values": {"has_imaginary_modes": true, "most_imaginary_frequency_cm-1": -38, "most_imaginary_at": "q = (0, 0, 3/2)", "highest_frequency_cm-1": 2274, "optical_frequencies_at_gamma_cm-1": [124, 124, 190, 190, 217, 657, 657, 1393, 2195], "highest_longitudinal_frequency_at_gamma_cm-1": 2274, "frequencies_at_zone_boundary_cm-1": {"q = (0, 0, 3/2)": [-38, -38, 124, 124, 192, 194, 194, 248, 657, 657, 1392, 2273], "q = (0, 1/2, 1)": [88, 92, 136, 158, 196, 206, 215, 231, 660, 667, 1390, 2134], "q = (1/2, 0, 1/2)": [97, 127, 128, 162, 184, 198, 216, 241, 660, 667, 1391, 2124]}, "dispersion_cm-1": {"(ζ, 0, 0)": {"ζ = 0": [0, 0, 0, 124, 124, 190, 217, 260, 657, 662, 1393, 2195], "ζ = 3/8": [84, 90, 131, 153, 188, 196, 217, 240, 659, 667, 1391, 2131], "ζ = 3/4": [61, 102, 126, 150, 168, 196, 207, 235, 658, 664, 1391, 2199], "ζ = 1*": [-34, -34, 124, 124, 147, 193, 193, 271, 658, 658, 1394, 2274], "ζ = 9/8": [13, 59, 126, 127, 154, 194, 203, 254, 658, 660, 1392, 2249], "ζ = 3/2": [88, 92, 136, 158, 196, 206, 215, 231, 660, 667, 1390, 2134]}, "(ζ, ζ, 0)": {"ζ = 0": [0, 0, 0, 124, 124, 190, 217, 260, 657, 662, 1393, 2195], "ζ = 1/6*": [52, 84, 123, 144, 170, 203, 205, 247, 659, 665, 1392, 2147], "ζ = 1/4": [92, 123, 162, 163, 167, 202, 218, 225, 662, 666, 1391, 2121], "ζ = 1/3*": [117, 125, 158, 167, 196, 204, 207, 211, 664, 664, 1391, 2117], "ζ = 1/2": [88, 92, 136, 158, 196, 206, 215, 231, 660, 667, 1390, 2134]}, "(0, 0, ζ)": {"ζ = 0": [0, 0, 0, 124, 124, 190, 190, 306, 657, 657, 1393, 2274], "ζ = 3/8*": [-16, -16, 55, 124, 124, 190, 190, 299, 658, 658, 1394, 2274], "ζ = 3/4*": [-28, -28, 111, 124, 124, 192, 192, 284, 658, 658, 1394, 2274], "ζ = 9/8*": [-35, -35, 124, 124, 163, 194, 194, 264, 657, 657, 1393, 2274], "ζ = 3/2": [-38, -38, 124, 124, 192, 194, 194, 248, 657, 657, 1392, 2273]}}, "density_of_states": {"bin_width_cm-1": 200, "percent_of_modes": [46, 21, 0, 17, 0, 0, 8, 0, 0, 0, 7, 1], "percent_imaginary": 0.3}, "mean_frequency_cm-1": null, "zero_point_energy_meV_per_atom": null, "vibrational_entropy_J_per_K_mol_atoms": null, "isochoric_heat_capacity_J_per_K_mol_atoms": null}, "structure": {"cell": {"a": 3.61, "c": 15.253}, "sites": [["Na", "3a", 0, 0, 0], ["N", "3b", 0, 0, 0.5], ["N", "6c", 0, 0, 0.4231]], "relaxed_in": "r²SCAN", "starting_structure": "a calculated one from the Materials Project"}, "measured": ["The measured heat capacity is 19.15 J/(K·mol of atoms), at 298 K (quoted by the CRC Handbook of Chemistry and Physics, 2000).", "The measured standard entropy is 24.23 J/(K·mol of atoms), at 298 K (quoted by the CRC Handbook of Chemistry and Physics, 2000).", "A measured heat capacity is at constant pressure, and so tends to lie above one at constant volume. It also includes any share of the spins and of the conduction electrons.", "A measured entropy includes any share of the spins and of the conduction electrons, and what expansion adds, which a value at a fixed volume leaves out."], "ground_state": {"method": "r²SCAN", "program": "our DFT code", "energy_above_hull_meV_per_atom": 0, "magnetic_order": "none"}, "notes_on_the_results": {"notes": ["There are imaginary modes at 1 of the 20 wavevectors that were calculated. The lowest calculated mode is 38i cm⁻¹ at q = (0, 0, 3/2). It has 64% of its kinetic energy on N and 36% on Na, and moves the atoms mostly perpendicular to c. N moves furthest. So the crystal would distort at 0 K, unless zero-point motion prevents it. Heat can make such a structure stable, which harmonic phonons can't show.", "The sums over the modes don't count as values, since they need every mode to be real. With every imaginary mode, which is 0.3% of all, taken as a real one of the same size, the sums over the zone give a mean frequency of 513 cm⁻¹, a zero-point energy of 95.5 meV per atom, and at 298 K an entropy of 23.4 and a heat capacity of 17.8 J/(K·mol of atoms). The lowest gap in the spectrum runs from 306 to 657 cm⁻¹.", "The remaining notes are on the crystal's structure and ground state.", "The crystal's relaxation began in space group R3m with 4 atoms in the primitive cell, and ended within 0.03 Å of the higher symmetry of space group R-3m."]}, "run_times": {"this_property": ["Our DFT code, r²SCAN single point, 34 runs: from 5 s (4 atoms, 256 k-points) to 17 s (16 atoms, 64 k-points) on 4 vCPUs (AMD EPYC), summing to 6.6 min.", "Our DFT code, r²SCAN single point, 54 runs (32 atoms, 32 k-points): 8 to 13 s each on 16 vCPUs (AMD EPYC), summing to 9.4 min.", "Our DFT code, r²SCAN DFPT permittivity and Born charges with their ground state (4 atoms, 196 k-points, further k-points of its own for the field's response): 8 s on 4 vCPUs (AMD EPYC).", "phonopy, phonon spectrum and thermal properties from given force constants (4 atoms): 2 s on 4 vCPUs (Intel Xeon).", "phonopy, phonon density of states from given force constants (4 atoms): 2 s on 4 vCPUs (Intel Xeon).", "phonopy, phonon dispersion from given force constants (4 atoms): 1 s on 4 vCPUs (Intel Xeon).", "Together these used 3.0 vCPU-hours."]}}